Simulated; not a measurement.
{"formula": "ZrTaRh2", "space_group": "Amm2", "property": "electric field gradients and quadrupole couplings", "method": {"name": "r²SCAN", "program": "dft", "known_error": "In our tests on 74 crystals, 83 quadrupole couplings of various elements lay typically 10% from the measured ones, and within 25% four times in five, though small ones can be far off."}, "notes": ["The gradients are for atoms at rest. Vzz is the tensor's principal value of largest size. A coupling is the size of eQVzz/h, for the isotope's tabulated quadrupole moment Q (Stone, IAEA, INDC(NDS)-0833, 2021). A site's number counts its element's sites in the structure's order.", "Spin–orbit coupling is left out, which can move the gradients at and beside Ta. In our tests it moved some heavy elements' by next to nothing, and Bi's in Bi₂Se₃ by over half."], "caution": "Some of these results are doubtful; see the notes after them.", "structure": {"cell": {"a": 4.33, "b": 3.107, "c": 10.119}, "sites": [["Zr", "2a", 0, 0, 0], ["Ta", "2b", 0.5, 0, 0.2856], ["Rh", "2a", 0, 0, 0.7388], ["Rh", "2b", 0.5, 0, 0.5524]], "relaxed_in": "r²SCAN", "starting_structure": "a calculated one from the Alexandria database"}, "values": {"sites": {"Zr": {"Vzz_1e21_V_per_m2": 5.42, "asymmetry": 0.26, "isotope": "91Zr", "quadrupole_coupling_size_MHz": 23.1, "highest_NQR_line_MHz": 6.83}, "Ta": {"Vzz_1e21_V_per_m2": 3.6, "asymmetry": 0.77, "Vzz_axis": "along b", "isotope": "181Ta", "quadrupole_coupling_size_MHz": 276, "highest_NQR_line_MHz": 55.4}, "Rh1": {"Vzz_1e21_V_per_m2": 5.36, "asymmetry": 0.03}, "Rh2": {"Vzz_1e21_V_per_m2": -10.2, "asymmetry": 0.19}}}, "ground_state": {"method": "r²SCAN", "program": "dft", "energy_above_hull_meV_per_atom": 61, "magnetic_order": "none"}, "notes_on_the_results": {"notes": ["By Löwdin's projections, Ta's d orbitals hold 3.86 electrons, and dxy + dx²−y² − (dxz + dyz)/2 − dz² is −0.01, with z along the axis of Vzz. These counts move charge from anions to cations, so they compare only between sites with like neighbours, and to about 0.03 electron. A positive imbalance makes Vzz more positive, but uneven p orbitals, which aren't counted, often outweigh it.", "At Zr, Rh1 and Rh2, a coarser mesh of k-points may change the gradient by up to a quarter, or by 0.04 × 10²¹ V/m² where it is small."]}, "run_times": {"this_property": ["r²SCAN single point with electric field gradients, 2 runs (4 atoms): 29 s (5,832 k-points) and 77 s (14,592 k-points) on 16 vCPUs (Intel Xeon).", "r²SCAN single point (4 atoms, 3,072 k-points): 84 s on 4 vCPUs (Intel Xeon).", "Together these used 34 vCPU-minutes."]}}